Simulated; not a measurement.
{"formula": "Tl3ScS3", "space_group": "P2_1/m", "property": "orbital make-up of the electronic states", "method": {"name": "r²SCAN+rVV10, with Löwdin's projections of the states", "program": "our DFT code", "known_error": "In our tests on 61 crystals, our DFT code and VASP agreed within 0.05 eV on a centre and 1 point on a share nine times in ten, but another choice of orbitals often changes a share by 10 to 60% of itself, and typically moves a centre by 0.1 eV, or by 0.3 for an early metal's d and 0.7 for a metal's p."}, "notes": ["Our DFT code projects the states on free atoms' orbitals, made orthogonal by Löwdin's method, and our own script averages over energy, so counts and shares are approximate.", "A shell's centre is the mean energy of the middle 80% of its filled states, over all its element's atoms, and its marks are the means around their 10% and 90% points. Its count includes its share of the bonds, so a formally empty shell has one too.", "Energies are from the valence-band top, and states are counted down to −17 eV. A shell may have gaps between its marks, so its centre is a mean and needn't be a level. Weight in a distant band can pull a mark far out, and the centre too.", "The shares of the highest filled and the lowest empty state are means over any states that are degenerate with them. Those within 0.3 eV can differ, since a flatter band nearby can outweigh that state.", "The rest of the states lies in shells that aren't named, such as most elements' outer s, or in no orbital, as between the atoms. Most metals' empty p shells aren't projected on, so their neighbours' counts and shares take in part of that weight.", "The d shell of Sc is wide enough to take in part of the neighbours' states, so its weight in the filled states can be too high.", "These states are calculated without spin–orbit coupling, which would split Tl 6p.", "The remaining notes are on the crystal's structure and ground state.", "Without spin–orbit coupling, a narrow gap in r²SCAN+rVV10 of a compound of Sb, Te, Hg or Tl can be too wide as well as too narrow."], "values": {"filled_shells": {"Tl 6s": {"electrons_per_atom": 1.8, "centre_eV": -4.63, "lower_mark_eV": -6.7, "upper_mark_eV": -1.2}, "Tl 6p": {"electrons_per_atom": 1.1, "centre_eV": null, "lower_mark_eV": null, "upper_mark_eV": -1.2}, "Sc 3d": {"electrons_per_atom": 1.6, "centre_eV": null, "lower_mark_eV": null, "upper_mark_eV": -1.3}, "S 3p": {"electrons_per_atom": 4.7, "centre_eV": -2.39, "lower_mark_eV": -5.0, "upper_mark_eV": -1.0}}, "shares_within_0.3_eV_of_the_valence_band_top_percent": {"S 3p": 73, "Tl 6s": 18, "Tl 6p": 4, "Sc 3d": 2, "the rest": 2}, "shares_within_0.3_eV_of_the_conduction_band_bottom_percent": {"Tl 6p": 76, "Tl 6s": 6, "S 3p": 5, "Sc 3d": 2, "the rest": 11}, "shares_of_the_highest_filled_state_percent": {"S 3p": 73, "Tl 6s": 21, "Tl 6p": 3, "Sc 3d": 2, "the rest": 1}, "shares_of_the_lowest_empty_state_percent": {"Tl 6p": 79, "Tl 6s": 6, "S 3p": 3, "the rest": 11}}, "structure": {"cell": {"a": 8.428, "b": 3.839, "c": 11.313, "beta": 93.29}, "sites": [["Tl", "2e", 0.1118, 0.25, 0.3533], ["Tl", "2e", 0.1576, 0.25, 0.8624], ["Tl", "2e", 0.6603, 0.25, 0.8786], ["Sc", "2e", 0.6112, 0.25, 0.3851], ["S", "2e", 0.1785, 0.25, 0.6055], ["S", "2e", 0.5981, 0.25, 0.6125], ["S", "2e", 0.5911, 0.25, 0.156]], "relaxed_in": "r²SCAN+rVV10", "starting_structure": "a calculated one from the Alexandria database"}, "ground_state": {"method": "r²SCAN+rVV10", "program": "our DFT code", "energy_above_hull_meV_per_atom": 0, "magnetic_order": "none"}, "notes_on_the_results": {"notes": ["Part of Tl 6p lies far down, among the s bands, which pull its lower mark down to −12.5 eV, and can pull its centre too, which comes out at −4.37 eV, so neither is given as a value.", "Part of Sc 3d lies far down, among the s bands, which pull its lower mark down to −9.8 eV, and can pull its centre too, which comes out at −2.90 eV, so neither is given as a value."]}, "run_times": {"this_property": ["Our DFT code, r²SCAN+rVV10 single point with density of states (14 atoms, 63 k-points, 525-point k-mesh for the density of states): 42 s on 16 vCPUs (Intel Xeon)."]}}